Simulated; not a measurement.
{"series": "Zr at charge 0 in amorphous films", "what_changes": "the film", "about": "These values are gathered from the members' own records, and the series may have further members that aren't given here. A pair of members is compared in the methods that have both. The methods disagree on it if two put it in opposite orders, each by more than any stated margin, and it's otherwise too close to tell if one is within that margin. Signs are counted likewise. A percentage is null where the mean size is within the margin. Agreement between methods doesn't show that they're right.", "quantities": [{"quantity": "the barrier to moving 10 Å from the lowest site, in eV", "methods_and_checks": ["Plane-wave PAW DFT, at Γ, as means over one to four periodic amorphous cells. The cells were quenched by a learned potential, or built by bond switching with an assumed chemistry and annealed by one, and then relaxed by DFT. r²SCAN found the structures. The other methods are single points at its lowest sites and its one or two highest tops, and may themselves prefer others. DD-PBE0 is PBE0 with 1/ε∞ of exact exchange. The guest is one added atom, and a charge is the whole cell's. The barriers missed their check, as singly charged ions' barriers in SiO₂ and As₂Se₃ were about a quarter too low, and most other films and charges are unchecked. Cells scatter by about 20%, and barriers over 2.8 eV are usually too high, as lower chains are missed."], "members": [{"member": "amorphous As₂Se₃", "note": "Some have doubts on their state or path.", "r²SCAN": 2.44, "r²SCAN+rVV10": 2.44, "HSE06": 2.6, "DD-PBE0": 2.38}, {"member": "amorphous GeSe", "note": "Some have doubts on their state or path.", "r²SCAN": 1.98, "r²SCAN+rVV10": 2.0, "PBEsol": 1.88, "HSE06": 2.09, "DD-PBE0": 2.04}, {"member": "amorphous GeSe₂", "note": "Some have doubts on their state or path.", "r²SCAN+rVV10": 3.38, "HSE06": 3.59}, {"member": "amorphous GeS₂", "note": "Some have doubts on their state or path.", "r²SCAN": 3.96, "r²SCAN+rVV10": 3.94, "PBEsol": 3.5, "HSE06": 4.23}, {"member": "amorphous Ge₂As₃Se₅", "note": "Some have doubts on their state or path.", "r²SCAN": 2.56, "r²SCAN+rVV10": 2.53, "PBEsol": 2.09, "HSE06": 2.77, "DD-PBE0": 2.53}, {"member": "amorphous SiOCN with 11% H", "note": "Some have doubts on their state or path.", "r²SCAN": 4.75, "r²SCAN+rVV10": 4.72, "HSE06": 4.8, "DD-PBE0": 4.97}, {"member": "amorphous SiOₓ with x = 1.5", "note": "Some have doubts on their state or path.", "r²SCAN": 3.42, "r²SCAN+rVV10": 3.42, "PBEsol": 3.17, "HSE06": 3.52}, {"member": "amorphous SiOₓ with x = 1.75", "note": "Some have doubts on their state or path.", "r²SCAN": 3.25, "r²SCAN+rVV10": 3.26, "PBEsol": 3.27, "HSE06": 3.34, "DD-PBE0": 3.51}, {"member": "amorphous Si₃N₄", "note": "Some have doubts on their state or path.", "r²SCAN": 5.41, "r²SCAN+rVV10": 5.39, "PBEsol": 4.87, "HSE06": 5.42, "DD-PBE0": 5.43}, {"member": "hydrogenated amorphous carbon (a-C:H) with 36% H", "note": "Some have doubts on their state or path.", "r²SCAN": 3.73, "r²SCAN+rVV10": 3.69, "PBEsol": 3.5, "HSE06": 3.89, "DD-PBE0": 3.94}, {"member": "hydrogenated amorphous silicon carbide (SiC:H) with 42% H", "note": "Some have doubts on their state or path.", "r²SCAN": 4.0, "r²SCAN+rVV10": 3.93, "PBEsol": 3.72, "HSE06": 4.19, "DD-PBE0": 4.19}, {"member": "hydrogenated amorphous silicon carbonitride (SiCN:H) with 21% H", "note": "Some have doubts on their state or path.", "r²SCAN": 5.66, "r²SCAN+rVV10": 5.62, "PBEsol": 5.33, "HSE06": 5.81, "DD-PBE0": 5.8}, {"member": "hydrogenated amorphous silicon carbonitride (SiCN:H) with 39% H", "note": "Some have doubts on their state or path.", "r²SCAN": 5.35, "r²SCAN+rVV10": 5.35, "PBEsol": 5.12, "HSE06": 5.53, "DD-PBE0": 5.64}, {"member": "hydrogenated amorphous silicon nitride (SiN:H) with 20% H", "note": "Some have doubts on their state or path.", "r²SCAN": 5.21, "r²SCAN+rVV10": 5.19, "PBEsol": 4.75, "HSE06": 5.2}, {"member": "hydrogenated amorphous silicon, with 10% H", "note": "Some have doubts on their state or path.", "r²SCAN": 2.07, "r²SCAN+rVV10": 2.05, "PBEsol": 1.96, "DD-PBE0": 2.04}, {"member": "organosilicate glass (SiCOH) with CH₂ as a quarter of its bridges", "note": "Some have doubts on their state or path.", "r²SCAN": 2.84, "r²SCAN+rVV10": 2.86, "HSE06": 2.82, "DD-PBE0": 2.99}, {"member": "silicon-rich hydrogenated amorphous silicon nitride (SiN:H) with 13% H", "note": "Some have doubts on their state or path.", "r²SCAN": 4.28, "r²SCAN+rVV10": 4.27, "PBEsol": 4.03, "HSE06": 4.36, "DD-PBE0": 4.37}]}]}